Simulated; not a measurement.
{"formula": "RbSn2MoF8", "space_group": "P-1", "property": "refractive index and optical absorption", "method": {"name": "r²SCAN+U by independent particles, moved to HSE06's gap, without excitons, local fields, phonons or spin–orbit coupling", "program": "dft", "known_error": "We have no test on magnets, and in our tests on 54 other crystals with direct gaps over 1.2 eV, it missed the refractive index measured below the gap by 3% on average."}, "notes": ["In a magnet one shift for all transitions is crude, and those within an ion's own shell, which colour many such crystals, are missing.", "Spin–orbit coupling, which is left out, may change the gap and this spectrum.", "The onsets share the error of HSE06's gap. In our one test on a magnet of a 4d or 5d metal HSE06's gap was about 2 eV wider than the measured one, and in 44 magnetic insulators of 3d metals it missed by 0.7 eV on average.", "The remaining notes are on the crystal's structure and ground state.", "The gap in r²SCAN+U may be too narrow, but a U on Mo or W can also open a gap in a crystal that is really a metal.", "r²SCAN+U can choose the wrong magnetic order, or give one to a crystal that really has none."], "caution": "The crystal's structure or ground state is in some doubt; see the notes after the results.", "structure": {"cell": {"a": 5.045, "b": 5.921, "c": 7.916, "alpha": 97.29, "beta": 115.48, "gamma": 90.48}, "sites": [["Rb", "1a", 0, 0, 0], ["Sn", "2i", 0.4065, 0.4766, 0.7469], ["Mo", "1b", 0, 0, 0.5], ["F", "2i", 0.0309, 0.2676, 0.7139], ["F", "2i", -0.0065, 0.7276, 0.6359], ["F", "2i", 0.4435, 0.0763, 0.661], ["F", "2i", 0.368, 0.673, -0.0089]], "relaxed_in": "r²SCAN+U (U = 2.7 eV on Mo)", "starting_structure": "a calculated one from the Alexandria database"}, "values": {"refractive_index_at_long_wavelengths": 1.7, "electronic_permittivity": 2.9, "refractive_index_at_589_nm": 1.74, "refractive_index_at_589_nm_by_polarisation": {"at 28° from a": 1.7, "at 32° from b": 1.74, "at 58° from b": 1.79}, "birefringence_at_long_wavelengths": 0.082, "birefringence_at_589_nm": 0.095, "abbe_number": 24, "onset_of_direct_absorption_at_1_per_μm_eV": 4.2, "onset_above_band_gap_eV": 0.49, "onset_of_direct_absorption_at_10_per_μm_eV": 4.87, "direct_absorption_at_589_nm_per_μm": 0, "efficiency_of_an_ideal_solar_cell_0.5_μm_thick_by_direct_absorption_percent": 0.0}, "ground_state": {"method": "r²SCAN+U", "program": "dft", "energy_above_hull_meV_per_atom": 42, "magnetic_order": "antiferromagnetic", "kind_of_order_is_decided_in_this_method": false}, "notes_on_the_results": {"notes": ["Every transition is moved down by 0.02 eV, which makes the least direct gap 3.75 eV, as in HSE06. The band gap in HSE06 is 3.72 eV, and without phonons nothing is absorbed between the two.", "The transition across r²SCAN+U's least direct gap is forbidden or nearly so: its Kane energy 2|p|²/m is under 0.01 eV. The first transition at that point whose mean Kane energy is 1 eV or more lies 1.27 eV higher.", "Direct absorption that is under 1 per μm, but can still matter in a thick piece, begins at the least direct gap of 3.75 eV.", "Some polarisation reaches 1 per μm at 4.05 eV, and at 4.58 eV all of them do, a spread of 0.54 eV. The first polarisation lies at 41° from a and the last at 12° from b, 80° apart.", "Up to 11 eV, the mean ε₂, smoothed by 0.1 eV, has peaks of 2.9 at 5.5 eV, 2.5 at 6.6 eV and 2.4 at 9.2 eV.", "The remaining notes are on the crystal's structure and ground state.", "The crystal's relaxation moved far from the starting structure.", "Started from a learned potential's guess instead, DFT relaxes the crystal into another form, with space group P-1 and 17.45 Å³ per atom, which is 4 meV per atom lower."]}, "run_times": {"this_property": ["HSE06 single point with band energies (24 atoms, 18 k-points, bands at 6 k-points, spin-polarised): 24 s on 16 vCPUs (AMD EPYC).", "PBEsol+U single point (24 atoms, 8 k-points, spin-polarised): 9 s on 4 vCPUs (AMD EPYC).", "HSE06 single point (24 atoms, 18 k-points, spin-polarised): 43 s on 16 vCPUs (Intel Xeon).", "r²SCAN+U single point with independent-particle optics (24 atoms, 96 k-points, 48-point k-mesh for the optics, 201 bands, k·p interpolation between the k-points, spin-polarised): 51 s on 16 vCPUs (AMD EPYC).", "r²SCAN+U single point with independent-particle optics (24 atoms, 96 k-points, 1 k-point for the optics, 56 empty bands, spin-polarised): 36 s on 16 vCPUs (AMD EPYC).", "Together these used 42 vCPU-minutes."]}}